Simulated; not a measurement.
{"formula": "Mn2CrTe6", "space_group": "P-31m", "property": "electric field gradients and quadrupole couplings", "method": {"name": "r²SCAN+rVV10", "program": "dft", "known_error": "In our tests on 74 crystals, none a known magnet or with a U, 83 quadrupole couplings lay typically 10% from the measured ones, but small ones can be far off, and in four salts with nearly degenerate d orbitals Fe's Mössbauer splittings were mostly 1.6 to 3 times too large."}, "notes": ["The gradients are for atoms at rest. Vzz is the tensor's principal value of largest size. A coupling is the size of eQVzz/h, for the isotope's tabulated quadrupole moment Q (Stone, IAEA, INDC(NDS)-0833, 2021).", "Spin–orbit coupling is left out, which can move the gradients at and beside Te. In our tests it moved some heavy elements' by next to nothing, and Bi's in Bi₂Se₃ by over half.", "The gradients are those of the magnetic state, whose order, uneven filling of the orbitals or slight distortion can give a site a gradient or an asymmetry that the structure's symmetry forbids. Where it makes a site's atoms differ, the largest is given. An NQR line leaves out the hyperfine field of that order, which would split it.", "The remaining notes are on the crystal's structure and ground state.", "r²SCAN+rVV10 can give a metal moments that are too large, or that the real one lacks, and can choose the wrong order."], "caution": "Some of these results are doubtful; see the notes after them.", "structure": {"cell": {"a": 6.803, "c": 5.932}, "sites": [["Mn", "2c", "1/3", "2/3", 0], ["Cr", "1a", 0, 0, 0], ["Te", "6k", 0.3347, 0, 0.2484]], "relaxed_in": "r²SCAN+rVV10", "starting_structure": "a calculated one from the Alexandria database"}, "values": {"sites": {"Mn": {"Vzz_1e21_V_per_m2": 0.41, "asymmetry": 0.0, "Vzz_axis": "along c", "isotope": "55Mn", "quadrupole_coupling_size_MHz": 3.27, "highest_NQR_line_MHz": 0.981}, "Cr": {"Vzz_1e21_V_per_m2": 0.64, "asymmetry": 0.0, "isotope": "53Cr", "quadrupole_coupling_size_MHz": 2.34, "highest_NQR_line_MHz": 1.17}, "Te": {"Vzz_1e21_V_per_m2": -13.9, "asymmetry": 0.54}}}, "ground_state": {"method": "r²SCAN+rVV10", "program": "dft", "energy_above_hull_meV_per_atom": 0, "magnetic_order": "antiferromagnetic", "kind_of_order_is_decided_in_this_method": false}, "notes_on_the_results": {"notes": ["By Löwdin's projections, Mn's d orbitals hold 5.52 electrons, and dxy + dx²−y² − (dxz + dyz)/2 − dz² is 0.00, with z along the axis of Vzz. These counts move charge from anions to cations, so they compare only between sites with like neighbours, and to about 0.03 electron. A positive imbalance makes Vzz more positive, but uneven p orbitals, which aren't counted, often outweigh it.", "At Cr and Te, a coarser mesh of k-points may change the gradient by up to a quarter, or by 0.04 × 10²¹ V/m² where it is small.", "The remaining notes are on the crystal's structure and ground state.", "The magnetic order is undecided, since the lowest states are too close to rank with confidence."]}, "run_times": {"this_property": ["r²SCAN+rVV10 single point with electric field gradients, 2 runs (18 atoms, spin-polarised): 48 s (320 k-points) and 61 s (600 k-points) on 16 vCPUs (AMD EPYC).", "r²SCAN+rVV10 single point (18 atoms, 256 k-points, spin-polarised): 69 s on 16 vCPUs (AMD EPYC).", "Together these used 47 vCPU-minutes."]}}